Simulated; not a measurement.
{"formula": "Ca4Al6O13", "space_group": "I-43m", "property": "piezoelectric response", "method": {"name": "r²SCAN, from the Berry phases and stresses of strained cells, the Born charges and the vibrations at Γ, at 0 K", "program": "dft", "known_error": "In our tests of r²SCAN on three crystals like wurtzite, d₃₃ was 2 to 20% from the measured one, and a soft crystal's coefficients, or those whose electrons' and atoms' parts largely cancel, can be much further off."}, "notes": ["The coefficients are the independent ones of one domain, in Voigt's notation, with x along a and y in the plane of a and b. e is for a held strain, and d for a free crystal.", "The remaining notes are on the crystal's structure and ground state.", "The gap in r²SCAN is typically 20 to 30% too narrow, by our tests."], "caution": "The crystal's structure or ground state is in some doubt; see the notes after the results.", "structure": {"cell": {"a": 8.794}, "sites": [["Ca", "8c", 0.1538, 0.1538, 0.1538], ["Al", "12d", 0.25, 0.5, 0], ["O", "2a", 0, 0, 0], ["O", "24g", 0.1396, 0.1396, 0.41]], "relaxed_in": "r²SCAN", "starting_structure": "a calculated one from the Materials Project"}, "values": {"largest_longitudinal_e_C_per_m2": 0.39, "largest_longitudinal_d_pC_per_N": 4.9, "largest_shear_d_pC_per_N": 8.5, "size_of_hydrostatic_d_pC_per_N": 0.0, "largest_longitudinal_g_mV_m_per_N": 83.0, "largest_thickness_coupling_k2_percent": 1.7, "largest_shear_thickness_coupling_k2_percent": 4.8, "largest_clamped_film_e31f_C_per_m2": 0.39, "largest_harvesting_figure_GPa": 2.7, "e_C_per_m2": {"e14": 0.33}, "d_pC_per_N": {"d14": 8.5}, "elastic_constants_GPa": {"C11": 141, "C12": 81.3, "C44": 39.4}}, "ground_state": {"method": "r²SCAN", "program": "dft", "energy_above_hull_meV_per_atom": 38, "magnetic_order": "none"}, "notes_on_the_results": {"notes": ["The longitudinal e is largest in size along [111], at +0.39 C/m². Of that, −0.11 comes from the electrons with the atoms held, and +0.50 from the atoms' shifts, to which the vibration at 814 cm⁻¹ (72% O and 28% Al, by kinetic energy) gives +0.36.", "A plate's most nearly longitudinal thickness vibration has a coupling k² of up to 1.7%, with the plate's normal along [111]. Along it, the static permittivity with the cell held is 6.4, and the stiffness against stretching is 154 GPa. A shear thickness vibration's k² is up to 4.8%, with the normal along [110].", "In a film that its substrate holds in the plane, the transverse coefficient e₃₁,f, which is the charge on its faces for a stretch in the plane, is up to 0.39 C/m² in size, with the film's normal along (x, y, z) = (0.52, 0.52, 0.68). The harvesting figure e₃₁,f²/ε is up to 2.7 GPa, with the normal along (x, y, z) = (0.52, 0.52, 0.68), where the film's relative permittivity is 6.5.", "In size, the largest longitudinal d is 4.9 pC/N, along [111]. The largest voltage coefficient g of a plate with electrodes on its faces, which is d over the free crystal's permittivity, both along its normal, is 83.0 mV m/N, along [111]. The largest shear coefficient of any cut is 8.5 pC/N in size, with the field along [001], and the shear in the plane normal to the field. The crystal isn't polar, so an equal pressure on all sides gives no polarisation.", "The remaining notes are on the crystal's structure and ground state.", "Learned potentials relaxed some other structures of this formula and put them higher, and DFT didn't calculate them, so one may still be lower."]}, "run_times": {"this_property": ["r²SCAN DFPT Γ-point phonons, permittivity and Born charges with their ground state (23 atoms, 3×3×3 k-mesh): 75 s on 16 vCPUs (AMD EPYC).", "r²SCAN single point with Berry-phase polarisation, 3 runs (23 atoms, 4×4×4 k-mesh): 15 to 24 s each on 4 vCPUs (AMD EPYC), summing to 63 s.", "Together these used 24 vCPU-minutes."]}}